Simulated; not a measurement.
{"formula": "CaBiIn2O6", "space_group": "R3", "property": "orbital make-up of the electronic states", "method": {"name": "r²SCAN, with Löwdin's projections of the states", "program": "our DFT code", "known_error": "In our tests on 61 crystals, our DFT code and VASP agreed within 0.05 eV on a centre and 1 point on a share nine times in ten, but another choice of orbitals often changes a share by 10 to 60% of itself, and typically moves a centre by 0.1 eV, or by 0.3 for an early metal's d and 0.7 for a metal's p."}, "notes": ["Our DFT code projects the states on free atoms' orbitals, made orthogonal by Löwdin's method, and our own script averages over energy, so counts and shares are approximate.", "A shell's centre is the mean energy of the middle 80% of its filled states, over all its element's atoms, and its marks are the means around their 10% and 90% points. Its count includes its share of the bonds, so a formally empty shell has one too.", "What a shell has below the lowest energy that is counted, as in the 2s bands of N, O and F, is left out, so its count can be short.", "Energies are from the valence-band top, and states are counted down to −12 eV, or −17 for Bi 6s and In 5s. A shell may have gaps between its marks, so its centre is a mean and needn't be a level. Weight in a distant band can pull a mark far out, and the centre too.", "The shares of the highest filled and the lowest empty state are means over any states that are degenerate with them. Those within 0.3 eV can differ, since a flatter band nearby can outweigh that state.", "The rest of the states lies in shells that aren't named, such as most elements' outer s, or in no orbital, as between the atoms. Most metals' empty p shells aren't projected on, so their neighbours' counts and shares take in part of that weight.", "The empty d shell of Ca is projected on for the shares, and not for the counts.", "The d shell of Ca is wide enough to take in part of the neighbours' states, so its weight in the filled states can be too high.", "These states are calculated without spin–orbit coupling, which would split Bi 6p and In 5p.", "The remaining notes are on the crystal's structure and ground state.", "The gap of an oxide of Zn, Cd, In or tetravalent Sn in r²SCAN is often half the real one.", "r²SCAN can choose the wrong magnetic order, or give one to a crystal that really has none."], "caution": "The crystal's structure or ground state is in some doubt; see the notes after the results.", "values": {"filled_shells": {"Bi 6s": {"electrons_per_atom": 1.5, "centre_eV": -8.85, "lower_mark_eV": -9.7, "upper_mark_eV": -1.1}, "Bi 6p": {"electrons_per_atom": 1.2, "centre_eV": -4.21, "lower_mark_eV": -5.2, "upper_mark_eV": -2.7}, "In 5s": {"electrons_per_atom": 0.6, "centre_eV": -5.59, "lower_mark_eV": -6.7, "upper_mark_eV": -3.6}, "In 5p": {"electrons_per_atom": 0.7, "centre_eV": -3.77, "lower_mark_eV": -5.3, "upper_mark_eV": -2.3}, "O 2p": {"electrons_per_atom": 5.0, "centre_eV": -2.78, "lower_mark_eV": -5.2, "upper_mark_eV": -1.5}}, "shares_within_0.3_eV_of_the_valence_band_top_percent": {"O 2p": 70, "Bi 6s": 21, "Bi 6p": 2, "Ca 3d": 1, "In 5p": 1, "In 5s": 1, "the rest": 4}, "shares_within_0.3_eV_of_the_conduction_band_bottom_percent": {"O 2p": 66, "Bi 6s": 17, "In 5s": 3, "In 5p": 2, "Bi 6p": 2, "Ca 3d": 2, "the rest": 7}, "shares_of_the_highest_filled_state_percent": {"O 2p": 70, "Bi 6s": 22, "Bi 6p": 2, "Ca 3d": 2, "In 5p": 1, "the rest": 3}, "shares_of_the_lowest_empty_state_percent": {"O 2p": 62, "Bi 6s": 15, "In 5s": 5, "In 5p": 4, "Bi 6p": 3, "Ca 3d": 1, "the rest": 11}}, "structure": {"cell": {"a": 5.694, "c": 14.73}, "sites": [["Ca", "3a", 0, 0, 0], ["Bi", "3a", 0, 0, 0.492], ["In", "3a", 0, 0, 0.2783], ["In", "3a", 0, 0, 0.7794], ["O", "9b", 0.0255, 0.3089, 0.8797], ["O", "9b", 0.0328, 0.7347, 0.3848]], "relaxed_in": "r²SCAN", "starting_structure": "a calculated one from the Alexandria database"}, "ground_state": {"method": "r²SCAN", "program": "our DFT code", "energy_above_hull_meV_per_atom": 61, "magnetic_order": "antiferromagnetic"}, "notes_on_the_results": {"notes": ["The remaining notes are on the crystal's structure and ground state.", "By the formula's charges, its Bi has a partly filled s shell, so in the real crystal those ions may split into two valences, and have no moments. In our tests the lowest forms of BaBiO₃, SrBiO₃ and BiO₂ had two Bi sites and no moments."]}, "run_times": {"this_property": ["Our DFT code, r²SCAN single point with density of states, 2 runs (20 atoms, 6×6×6 k-mesh, 12×12×12 k-mesh for the density of states, spin-polarised): 5.4 to 7.1 min each on 16 vCPUs (Intel Xeon).", "Of these, the runs added for the analysis of the shells (methods run: r²SCAN) used 86 vCPU-minutes.", "Of these, the runs added for the analysis of the band edges (methods run: r²SCAN) used 1.9 vCPU-hours.", "A calculation may also rest on runs that weren't added for it."]}}